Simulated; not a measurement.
{"formula": "W2Ru6B", "space_group": "Fm-3m", "property": "optical response and colour of a metal", "method": {"name": "r²SCAN", "program": "dft", "known_error": "In our tests on 21 metals, its reflectance near 633 nm missed the measured one by 4 percentage points in the median, but by 19 to 28 in copper, TiN and AuAl₂, and in an earlier test by 38 in VN."}, "notes": ["The spectrum is that of independent particles, without local fields or spin–orbit coupling. The free electrons' damping isn't calculated, but taken as 0.1 eV. The transitions between bands are smeared by 0.1 eV, and their lifetimes, which would smooth peaks and dips, are left out.", "A reflectance is a flat surface's at normal incidence, and the colour is that of its mirror reflection in daylight. They and ε are means over polarisations. The film is free-standing and has that mean ε, and the sunlight is AM1.5G. The sphere is far smaller than the wavelength, and a value for a range is a mean over photon energy.", "The lowest plasmon is taken as the first energy at which ε₁ rises through zero with an ε₂ under 2, or under 5 if that zero is sharp."], "structure": {"cell": {"a": 7.826}, "sites": [["W", "8c", 0.25, 0.25, 0.25], ["Ru", "24e", 0.2585, 0, 0], ["B", "4a", 0, 0, 0]], "relaxed_in": "r²SCAN", "starting_structure": "a calculated one from the Alexandria database"}, "values": {"unscreened_plasma_energy_of_free_electrons_eV": 5.13, "lowest_plasmon_eV": null, "interband_onset_eV": null, "reflectance_percent": {"450 nm": 63, "550 nm": 69, "633 nm": 68, "650 nm": 69}, "permittivity_at_633_nm": {"ε1": -1.4, "ε2": 53}, "interband_ε2": {"0.5 eV": 42, "0.75 eV": 44, "1 eV": 40, "1.25 eV": 44, "1.5 eV": 54, "2 eV": 51, "3 eV": 30, "5 eV": 10}, "plasmonic_quality_−ε1/ε2_at_633_nm": 0.03, "colour_CIELAB": {"L*": 86, "a*": -1, "b*": 4, "C*": 4}, "sunlight_absorbed_by_an_opaque_piece_percent": 34, "daylight_through_a_10_nm_film_percent": 8, "absorption_of_a_small_sphere_in_water_um2_per_um3": {"400 to 700 nm": 7.1, "700 to 1350 nm": 2.2}, "mean_interband_ε2_from_800_to_2500_nm": 44}, "ground_state": {"method": "r²SCAN", "program": "dft", "energy_above_hull_meV_per_atom": 20, "magnetic_order": "none"}, "notes_on_the_results": {"notes": ["The mean ε₁ first rises through zero at 0.77 eV, but with an ε₂ of 48 that is too damped to count as a plasmon. The mean ε has no plasmon up to 24 eV.", "Up to 8 eV, the mean ε₂ of the transitions between bands has a local peak of 64 at 1.7 eV. It is already over 1 at 0.3 eV, the lowest energy that is looked at, so no onset is given.", "The absorption of a small sphere of it in water has no strong, clear peak between 0.5 and 5 eV, but rises to 33 μm² per μm³ by 5 eV. The sphere's plasmon needs ε₁ near −3.5 and a small ε₂."]}, "run_times": {"this_property": ["r²SCAN single point with independent-particle optics (9 atoms, 8×8×8 k-mesh, 144 bands, k·p interpolation between the k-points): 51 s on 4 vCPUs (AMD EPYC)."]}}